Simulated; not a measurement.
{"formula": "CrSn2V3(PO4)6", "space_group": "P1", "property": "relaxed structure and formation energy", "method": {"name": "r²SCAN+U (U = 1 eV on Cr and 1 eV on V)", "program": "dft", "known_error": "On oxides and halides with a U in our tests, it missed measured formation enthalpies by 0.03 eV per atom and volumes by 1% on average. Its competing phases and elements may have used any of our builds. Put on one zero, their energies agreed within 0.13 meV per atom in nine of ten, but about one magnetic run in fifty ended in another state."}, "notes": ["DFT took every step of the relaxation. No distortion of lower symmetry was looked for, except any that an order of spins or orbitals brings, so the crystal may be unstable against one.", "The values with spin–orbit coupling rest on a further run, with no atom moved and the spins started along c. All the others leave it out.", "The hull is built from a list of measured and predicted phases of these elements, in the same method. Most of those were relaxed by a learned potential and then loosely by DFT, which in a few left the potential's cell as it was.", "The energies of the metals with a U, and of O₂, F₂ and Cl₂, each have a shift that is fitted to measured formation enthalpies.", "A label such as Sn1 counts that element's sites, in the structure's order.", "In our tests on oxides, the gap in r²SCAN with a U missed measured ones by 0.5 eV on average, and was about as often too wide as too narrow.", "r²SCAN+U can choose the wrong magnetic order, or give one to a crystal that really has none.", "With a U, an order of the d orbitals can distort a crystal far more than it really does."], "caution": "Some of these results are doubtful; see the notes after them.", "values": {"formation_energy_eV_per_atom": -2.388, "energy_above_hull_meV_per_atom": 54, "band_gap_eV": 0.37, "gap_is_direct": false, "least_direct_gap_eV": 0.38, "density_g_per_cm3": 3.68, "volume_Å3_per_atom": 12.7, "magnetic_order": "ferromagnetic", "kind_of_order_is_decided_in_this_method": false, "net_moment_μB_per_formula_unit": 7.0, "formation_energy_with_spin_orbit_eV_per_atom": -2.386, "band_gap_with_spin_orbit_eV": 0.36, "dimensions_of_bonding": 3, "is_polar": true, "nearest_neighbours_Å": {"P–O": 1.5, "V–O": 1.82, "Cr–O": 1.92, "Sn–O": 2.25}, "neighbours": {"Cr": "6 O at 1.92 to 2.06 Å [CrO₆ octahedron, angles 79 to 95°]", "Sn1": "6 O (3 at 2.26 to 2.28 and 3 at 2.91 to 3.01 Å) [3 more O at 3.21 to 3.27 Å]", "Sn2": "3 O (1 at 2.25, 1 at 2.26 and 1 at 2.29 Å) [distorted SnO₃ trigonal pyramid]", "V1 and V2": "6 O at 1.82 to 2.03 Å [VO₆ octahedron, uneven bonds, angles 78 to 97°]", "V3": "6 O at 1.96 to 2.06 Å [VO₆ octahedron]", "P1, P2, P3, P4, P5 and P6": "4 O at 1.50 to 1.57 Å", "O1, O4, O8, O9, O12, O14, O15, O17, O19, O21, O23 and O24": "1 P at 1.50 to 1.56 Å and 1 V at 1.82 to 2.04 Å (P–O–V 143 to 156°)", "O2, O5 and O20": "1 P at 1.53 Å and 1 Cr at 1.92 Å (P–O–Cr 136 to 138°)", "O3, O18 and O22": "1 P at 1.56 Å, 1 Cr at 2.04 to 2.06 Å and 1 Sn at 2.25 to 2.29 Å", "O6 and O10": "1 P at 1.52 Å, 1 V at 1.96 Å (P–O–V 145°) and 1 Sn at 2.91 to 2.94 Å", "O7, O11 and O16": "1 P at 1.56 to 1.57 Å, 1 V at 2.02 to 2.03 Å and 1 Sn at 2.26 to 2.28 Å", "O13": "1 P at 1.50 Å and 1 V at 2.06 Å (P–O–V 143°)"}, "shortest_distances_of_other_pairs_Å": {"Cr–Sn": 3.08, "Sn–V": 3.11, "Sn–P": 3.31}, "lowest_mixture_of_other_formulas": [{"formula": "VPO4", "space_group": "Cmcm", "share_of_atoms": 0.5, "formation_energy_eV_per_atom": -2.574, "structure_is_from": "the Materials Project"}, {"formula": "SnPO4", "space_group": "P2_1/c", "share_of_atoms": 0.333, "formation_energy_eV_per_atom": -2.233, "structure_is_by_analogy": true}, {"formula": "CrPO4", "space_group": "Imma", "share_of_atoms": 0.167, "formation_energy_eV_per_atom": -2.47, "structure_is_from": "the Materials Project"}], "energy_above_that_mixture_meV_per_atom": 54}, "structure": {"cell": {"a": 8.318, "b": 8.329, "c": 8.984, "alpha": 62.65, "beta": 62.52, "gamma": 60.16}, "sites": [["Cr", "1a", 0, 0, 0], ["Sn", "1a", 0.3596, 0.3649, 0.9131], ["Sn", "1a", 0.8699, 0.8585, 0.4042], ["V", "1a", 0.1994, 0.202, 0.4017], ["V", "1a", 0.498, 0.4999, 0.5044], ["V", "1a", 0.7019, 0.6998, 0.9019], ["P", "1a", 0.0994, 0.8125, 0.7128], ["P", "1a", 0.3113, 0.5976, 0.2074], ["P", "1a", 0.3767, 0.1002, 0.7107], ["P", "1a", 0.5942, 0.8862, 0.2092], ["P", "1a", 0.8117, 0.3766, 0.7126], ["P", "1a", 0.8846, 0.3103, 0.2117], ["O", "1a", 0.0729, 0.2352, 0.2545], ["O", "1a", 0.1222, 0.82, 0.8686], ["O", "1a", 0.1447, 0.8007, 0.1802], ["O", "1a", 0.1475, 0.967, 0.5416], ["O", "1a", 0.1897, 0.1218, 0.8646], ["O", "1a", 0.2408, 0.4443, 0.239], ["O", "1a", 0.2573, 0.6121, 0.6857], ["O", "1a", 0.3366, 0.5644, 0.3806], ["O", "1a", 0.3386, 0.155, 0.5369], ["O", "1a", 0.443, 0.0783, 0.2418], ["O", "1a", 0.4432, 0.2594, 0.6844], ["O", "1a", 0.4927, 0.592, 0.0521], ["O", "1a", 0.5361, 0.904, 0.7365], ["O", "1a", 0.5597, 0.7201, 0.3813], ["O", "1a", 0.5873, 0.869, 0.0521], ["O", "1a", 0.6098, 0.4448, 0.6888], ["O", "1a", 0.7149, 0.3417, 0.3825], ["O", "1a", 0.7981, 0.8755, 0.1825], ["O", "1a", 0.8152, 0.5317, 0.7538], ["O", "1a", 0.8255, 0.1867, 0.8627], ["O", "1a", 0.8749, 0.4888, 0.0562], ["O", "1a", 0.8763, 0.1431, 0.185], ["O", "1a", 0.9003, 0.8174, 0.7473], ["O", "1a", 0.9645, 0.3566, 0.5356]], "relaxed_in": "r²SCAN+U (U = 1 eV on Cr and 1 eV on V)", "before_relaxation": {"source": "a calculated one from the Materials Project", "space_group": "R3", "cell": {"a": 8.604, "c": 22.498}, "sites": [["Cr", "3a", 0, 0, 0], ["Sn", "3a", 0, 0, 0.1451], ["Sn", "3a", 0, 0, 0.6462], ["V", "3a", 0, 0, 0.2941], ["V", "3a", 0, 0, 0.4991], ["V", "3a", 0, 0, 0.7951], ["P", "9b", 0.0002, 0.7137, 0.3969], ["P", "9b", 0.0483, 0.3813, 0.5644], ["O", "9b", 0.0237, 0.2012, 0.84], ["O", "9b", 0.0237, 0.8219, 0.3399], ["O", "9b", 0.025, 0.1897, 0.5575], ["O", "9b", 0.0286, 0.8362, 0.0598], ["O", "9b", 0.1546, 0.6865, 0.1208], ["O", "9b", 0.1558, 0.4602, 0.6208], ["O", "9b", 0.1684, 0.4754, 0.9023], ["O", "9b", 0.1696, 0.6937, 0.4023]]}}, "notes_on_the_results": {"notes": ["The crystal's relaxation began in space group R3 with 36 atoms in the primitive cell, and didn't keep that symmetry.", "Through its 6 O, Cr shares a face with 1 Sn, and corners with 6 P. Through its 6 O, Sn1 shares faces with 2 V, and corners with 6 P. Through its 3 O, Sn2 shares a face with 1 Cr, and corners with 3 P. Through their 6 O, V1 and V2 each share a face with 1 Sn, and corners with 6 P. Through its 6 O, V3 shares corners with 6 P. Through their 4 O, P1, P3 and P5 each share corners with 1 Cr, 1 Sn and 3 V. Through their 4 O, P2, P4 and P6 each share corners with 1 Cr, 2 Sn and 3 V.", "Started from a learned potential's guess instead, DFT ends with 7 of the 36 atoms over 0.15 Å from the places that are given, by up to 0.25 Å for O. That is 77 meV lower for all 36 atoms together, though on another k-mesh.", "The formation energy is relative to Cr's fitted energy, grey Sn, V's fitted energy, black P (measured enthalpies usually start from red P or else from white P, which lies higher) and O₂'s fitted energy.", "No other structure of this formula was found to lie lower.", "The magnetic order is undecided, since the lowest states are too close to rank with confidence.", "Occupations of the d shells' natural orbitals, out of 1 for each spin, with U = 1 eV on Cr and 1 eV on V: Cr, majority 0.98, 0.97 × 2, 0.28, 0.27 and minority 0.22 × 2, 0.08 × 3; V3, majority 0.96, 0.95, 0.25, 0.19, 0.14 and minority 0.21, 0.18, 0.10, 0.07 × 2; V2, majority 0.99, 0.31, 0.30, 0.26, 0.25 and minority 0.27, 0.26, 0.17, 0.16, 0.11; V1, majority 0.98, 0.32, 0.27, 0.24 × 2 and minority 0.28, 0.26, 0.17 × 2, 0.11.", "The electrons with a U may settle in several states, and this is the lowest that a search found in this cell. The orbitals with a U have less symmetry than the starting structure, and the atoms were free to follow.", "The band gap is indirect, from the zone-boundary point k = (0.5, 0, 0) to the zone-boundary point k = (0.5, 0.5, 0). Both edges of the gap belong to the majority spin. The least direct gap within one spin lies at the zone-boundary point k = (0.5, 0.5, 0). Here k is in the reciprocal axes of the conventional cell."]}, "run_times": {"relaxation_and_ground_state": ["The learned potential PET-OMat, first guess at the structure, which DFT may not use (36 atoms): 13 s on 4 vCPUs (Intel Xeon).", "r²SCAN+U single point, 5 runs (36 atoms, 25 k-points, spin-polarised): 36 s to 11 min each on 16 vCPUs (AMD EPYC), summing to 22 min.", "r²SCAN+U search for the lowest filling of the orbitals, 6 runs (36 atoms, spin-polarised, light settings): from 1.7 min (8 k-points) to 39 min (9 k-points) on 4 vCPUs (AMD EPYC), summing to 79 min.", "r²SCAN+U relaxation, 22 runs (spin-polarised): from 94 s (36 atoms, 3×3×3 k-mesh, 6 steps) to 11 min (36 atoms, 48 k-points, 24 steps) on 16 vCPUs (AMD EPYC), summing to 1.8 h.", "r²SCAN+U single point, 129 runs: from 13 s (36 atoms, 12 k-points, spin-polarised, light settings) to 5.4 min (72 atoms, 48 k-points, spin-polarised) on 16 vCPUs (AMD EPYC), summing to 2.8 h.", "r²SCAN+U single point with band energies, 3 runs (36 atoms, spin-polarised): from 41 s (3×3×3 k-mesh, bands at 18 k-points) to 4.0 min (96 k-points, bands at 196 k-points) on 16 vCPUs (AMD EPYC), summing to 7.2 min.", "r²SCAN+U+SOC single point with band energies (36 atoms, 3×3×3 k-mesh, bands at 18 k-points): 1.9 min on 16 vCPUs (AMD EPYC).", "Together these used 87 vCPU-hours."]}}